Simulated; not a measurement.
{"formula": "VN", "space_group": "Fm-3m", "property": "sound speeds, the Debye temperature, and rough estimates of the thermal conductivity", "method": {"name": "Christoffel's equation for sound, starting from the crystal as relaxed in BLYP", "program": "dft", "run_in": "BLYP", "by_quantity": ["Debye temperature, longitudinal speed of sound, transverse speed of sound: BLYP, from the elastic constants"], "in_general": "The elastic constants, from strained cells in the ground state's own method, give the speeds and the Debye temperature. Cahill's model gives the conductivity of a glass, and Slack's formula a rough one for the crystal, with no scattering calculated and the anharmonicity guessed from Poisson's ratio. In our test on 51 measured crystals, with r²SCAN's elastic constants, Slack's was typically off by a factor of 2.6, either way. The ground state's own program gives the stresses. Our own scripts fit the elastic constants to them, and apply the published formulas."}, "values": {"longitudinal_sound_speed_of_a_polycrystal_in_km/s": 8.61, "shear_sound_speed_of_a_polycrystal_in_km/s": 4.79, "Debye_mean_of_the_sound_speeds_in_km/s": 5.32, "highest_sound_speed_in_any_direction_in_km/s": 8.91, "lowest_sound_speed_in_any_direction_in_km/s": 4.54, "acoustic_impedance_of_a_polycrystal_in_MRayl": 50.9, "Debye_temperature_from_the_elastic_constants_in_K": 759, "least_lattice_thermal_conductivity_at_300_K_by_Cahill's_model_in_W/(m_K)": 1.61, "lattice_thermal_conductivity_at_300_K_by_Slack's_formula_in_W/(m_K)": null}, "structure": {"cell": {"a": 4.179}, "sites": [["V", "4a", 0, 0, 0], ["N", "4b", 0.5, 0.5, 0.5]], "relaxed_in": "BLYP", "starting_structure": "a measured one from the Crystallography Open Database"}, "notes_on_the_results": {"notes": ["Sound, from the elastic constants by the DFT code's BLYP: in a polycrystal 8.61 km/s lengthwise and 4.79 in shear, from a bulk modulus of 257 GPa, a shear modulus of 136 GPa and a density of 5.91 g/cm³. Its acoustic impedance is 50.9 MRayl.", "The three waves' speeds in km/s are 8.91, 4.54 and 4.54 along a. Over all directions they range from 4.54 to 8.91.", "Debye temperature: 759 K, from a mean speed of 5.32 km/s, which is over the single crystal's directions and weights the slowest waves most.", "Cahill's model gives 1.61 W/(m K) at 300 K for the conductivity that its lattice would have as a glass, which is roughly the least that it could have.", "In BLYP it is a metal, whose electrons carry and scatter heat, so Slack's estimate is left out."]}, "run_times": {"this_calculation": ["BLYP relaxation in a fixed cell for the elastic constants, 6 runs (4 atoms, 11,250 k-points, spin-polarised, 1 step): 11 to 76 s each on 16 vCPUs (Intel Xeon), summing to 3.4 min."]}}